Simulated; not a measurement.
{"formula": "Y7Ir2Te2", "space_group": "Imm2", "property": "Mössbauer parameters", "of": {"nucleus": "193Ir"}, "method": {"name": "r²SCAN", "program": "dft", "known_error": "These runs use's own PAW data, which differ from the ground state's."}, "notes": ["Spin–orbit coupling is left out, which can move the gradients at and beside Ir and Te. In our tests it moved some heavy elements' by next to nothing, and Bi's in Bi₂Se₃ by over half."], "values": {"sites": {"Ir": {"isomer_shift_mm_per_s": 2.37, "quadrupole_splitting_mm_per_s": 4.39, "Vzz_1e21_V_per_m2": 27.6, "asymmetry": 0.45, "Vzz_axis": "along a"}}}, "structure": {"cell": {"a": 3.969, "b": 15.741, "c": 9.519}, "sites": [["Y", "2a", 0, 0, 0], ["Y", "4d", 0, 0.1305, 0.4135], ["Y", "4d", 0, 0.3141, 0.6241], ["Y", "4d", 0, 0.3547, 0.2677], ["Ir", "4d", 0, 0.2392, 0.9247], ["Te", "2a", 0, 0, 0.6615], ["Te", "2b", 0, 0.5, 0.759]], "relaxed_in": "r²SCAN", "starting_structure": "a calculated one, made by putting other elements into a structure from the Materials Project or the Crystallography Open Database and relaxing it with the learned potential PET-OMat"}, "ground_state": {"method": "r²SCAN", "program": "dft", "energy_above_hull_meV_per_atom": 0, "magnetic_order": "none"}, "notes_on_the_results": {"notes": ["The parameters are for atoms at rest. Velocities are for the γ ray of 73 keV. The splitting has the sign of eQVzz, for the ground level's tabulated quadrupole moment Q of +751 mb (Stone, IAEA, INDC(NDS)-0833, 2021).", "By Löwdin's projections in the DFT code, Ir's d orbitals hold 8.12 electrons, and dxy + dx²−y² − (dxz + dyz)/2 − dz² is 0.00, with z along the axis of Vzz. These counts move charge from anions to cations, so they compare only between sites with like neighbours, and to about 0.03 electron. A positive imbalance makes Vzz more positive, but uneven p orbitals, which aren't counted, often outweigh it.", "The isomer shift is against Ir metal, from the density at the nucleus by a straight line that is fitted to the measured shifts of 7 sites. So few sites make the known error itself unsure, and five of them are complex ions, which we calculated in salts of our own choice."]}, "run_times": {"this_property": ["r²SCAN single point with electric field gradients (11 atoms, 640 k-points): 3.7 min on 4 vCPUs (Intel Xeon).", "r²SCAN single point with electric field gradients on a coarser k-mesh as a check (11 atoms, 320 k-points): 55 s on 4 vCPUs (Intel Xeon).", "r²SCAN single point (11 atoms, 320 k-points): 22 s on 16 vCPUs (AMD EPYC).", "Together these used 24 vCPU-minutes."]}}